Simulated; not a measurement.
{"formula": "Mn2RhIr", "space_group": "I4/mmm", "property": "orbital make-up of the electronic states", "method": {"name": "r²SCAN, with Löwdin's projections of the states", "program": "our DFT code", "known_error": "In our tests on 61 crystals, our DFT code and VASP agreed within 0.05 eV on a centre and 1 point on a share nine times in ten, but another choice of orbitals often changes a share by 10 to 60% of itself, and typically moves a centre by 0.1 eV, or by 0.3 for an early metal's d and 0.7 for a metal's p."}, "notes": ["Our DFT code projects the states on free atoms' orbitals, made orthogonal by Löwdin's method, and our own script averages over energy, so counts and shares are approximate.", "A shell's centre is the mean energy of the middle 80% of its filled states, over all its element's atoms, and its marks are the means around their 10% and 90% points. Its count includes its share of the bonds, so a formally empty shell has one too.", "Energies are from the Fermi level, and states are counted down to −12 eV. A shell may have gaps between its marks, so its centre is a mean and needn't be a level. Weight in a distant band can pull a mark far out, and the centre too.", "Densities of states are of both spins, and are converged to about 5%, except beside narrow peaks and in dips. Those at the Fermi level are averaged over about 0.1 eV, so beside a steep edge they take in its tail.", "The rest of the states lies in shells that aren't named, such as most elements' outer s, or in no orbital, as between the atoms. Most metals' empty p shells aren't projected on, so their neighbours' counts and shares take in part of that weight.", "These states are calculated without spin–orbit coupling, which would split Ir 5d.", "The remaining notes are on the crystal's structure and ground state.", "r²SCAN can give a metal moments that are too large, or that the real one lacks, and can choose the wrong order.", "r²SCAN's large moments on Mn made several metals' volumes over 5% too large in our tests."], "caution": "The crystal's structure or ground state is in some doubt; see the notes after the results.", "values": {"filled_shells": {"Mn 3d": {"electrons_per_atom": 5.5, "centre_eV": -3.07, "lower_mark_eV": -5.0, "upper_mark_eV": -1.1}, "Rh 4d": {"electrons_per_atom": 8.3, "centre_eV": -2.97, "lower_mark_eV": -5.2, "upper_mark_eV": -1.0}, "Ir 5d": {"electrons_per_atom": 8.0, "centre_eV": -3.18, "lower_mark_eV": -5.3, "upper_mark_eV": -0.9}}, "states_at_the_fermi_level_per_eV_per_atom": 0.64, "mean_states_per_eV_per_atom_in_ranges_from_the_fermi_level": {"−1.5 to 0 eV": 0.94, "−0.3 to 0 eV": 0.68, "0 to 0.3 eV": 0.74, "0 to 1.5 eV": 0.52}, "shares_at_the_fermi_level_percent": {"Ir 5d": 31, "Rh 4d": 29, "Mn 3d": 28, "the rest": 12}, "states_at_the_fermi_level_per_eV_per_atom_of_its_element": {"Mn 3d": 0.36, "Rh 4d": 0.74, "Ir 5d": 0.79}}, "structure": {"cell": {"a": 3.889, "c": 7.168}, "sites": [["Mn", "4d", 0, 0.5, 0.25], ["Rh", "2a", 0, 0, 0], ["Ir", "2b", 0, 0, 0.5]], "relaxed_in": "r²SCAN", "starting_structure": "a calculated one from the Materials Project"}, "ground_state": {"method": "r²SCAN", "program": "our DFT code", "energy_above_hull_meV_per_atom": 4, "magnetic_order": "antiferromagnetic"}, "notes_on_the_results": {"notes": ["Within 1.5 eV of the Fermi level the density of states, per eV and atom and averaged over about 0.1 eV, is highest (1.52) at the lower end of that range. Within 1.5 eV of the Fermi level it is lowest (0.12) at +1.00 eV.", "The remaining notes are on the crystal's structure and ground state.", "The crystal's relaxation began in space group Fm-3m with 4 atoms in the primitive cell, and didn't keep that symmetry.", "Against the structure on which the magnetic orders were first compared, the lowest one's relaxation strains the crystal by up to 17.0%."]}, "run_times": {"this_property": ["Our DFT code, r²SCAN single point with density of states (8 atoms, 405 k-points, 2,601-point k-mesh for the density of states, spin-polarised): 20 s on 16 vCPUs (AMD EPYC)."]}}